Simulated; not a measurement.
{"formula": "Pb4SeCl6", "space_group": "Cm", "property": "refractive index and optical absorption", "method": {"name": "r²SCAN with spin–orbit coupling, by independent particles, with the shift that would give HSE06's gap without the coupling, and without excitons, local fields or phonons", "program": "dft", "known_error": "In our tests it missed 15 measured gaps of compounds of Tl, Pb or Bi by 0.4 eV on average, mostly too low, and eight refractive indices were 4% too high."}, "notes": ["Each transition is smeared by 0.1 eV, which limits how well an onset is placed.", "In our tests on five halides of Tl or Pb, HSE06's gap with the coupling was 0.4 to 1.0 eV narrower than the measured one.", "The remaining notes are on the crystal's structure and ground state.", "Without spin–orbit coupling, the gap in r²SCAN+rVV10 of a halide of Tl or Pb is typically about 10% too narrow.", "With spin–orbit coupling a gap in r²SCAN+rVV10 is usually too narrow, so it needn't be nearer the real one than the gap without."], "caution": "The crystal's structure or ground state is in some doubt; see the notes after the results.", "values": {"refractive_index_at_long_wavelengths": 2.46, "electronic_permittivity": 6.06, "refractive_index_at_589_nm": 2.69, "refractive_index_at_589_nm_by_polarisation": {"at 48° from a": 2.65, "along b": 2.68, "at 17° from c": 2.73}, "birefringence_at_long_wavelengths": 0.057, "birefringence_at_589_nm": 0.084, "abbe_number": null, "onset_of_direct_absorption_at_1_per_μm_eV": 2.46, "onset_above_band_gap_eV": 0.13, "onset_of_direct_absorption_at_10_per_μm_eV": 3.07, "direct_absorption_at_589_nm_per_μm": 0, "efficiency_of_an_ideal_solar_cell_0.5_μm_thick_by_direct_absorption_percent": 12.0}, "structure": {"cell": {"a": 17.168, "b": 4.293, "c": 9.289, "beta": 120.96}, "sites": [["Pb", "2a", 0, 0, 0], ["Pb", "2a", 0.2553, 0, 0.5071], ["Pb", "2a", 0.4927, 0, 0.4761], ["Pb", "2a", 0.724, 0, -0.0348], ["Se", "2a", 0.5148, 0, 0.8107], ["Cl", "2a", 0.1367, 0, 0.6611], ["Cl", "2a", 0.1964, 0, 0.1392], ["Cl", "2a", 0.378, 0, 0.0889], ["Cl", "2a", 0.6219, 0, 0.3352], ["Cl", "2a", 0.8123, 0, 0.7466], ["Cl", "2a", 0.866, 0, 0.4105]], "relaxed_in": "r²SCAN+rVV10", "starting_structure": "a calculated one from the Alexandria database"}, "ground_state": {"method": "r²SCAN+rVV10", "program": "dft", "energy_above_hull_meV_per_atom": 28, "magnetic_order": "none"}, "notes_on_the_results": {"notes": ["Every transition is moved up by 0.36 eV, which without the coupling would make the least direct gap 2.88 eV, as in HSE06. The coupling narrows r²SCAN's least direct gap by 0.42 eV, to 2.10 eV, which the shift makes 2.46 eV. It narrows r²SCAN's band gap by 0.52 eV, and the same change turns the 2.85 eV in HSE06 into 2.33 eV.", "Some polarisation reaches 1 per μm at 2.46 eV, and at 2.55 eV all of them do, a spread of 0.09 eV. The first polarisation lies at 14° from c and the last nearly perpendicular to the bc plane, 84° apart.", "Up to 9 eV, the mean ε₂, smoothed by 0.1 eV, has a peak of 8.1 at 5.0 eV.", "The mean index rises by 0.2657 from 656 to 486 nm, for an Abbe number of 6.4, which doesn't count, since the crystal absorbs at or near those wavelengths.", "Sunlight (AM1.5G) offers 8.5 mA/cm² above the band gap of 2.33 eV, of which a film 500 nm thick on a mirror, with no reflection at its front, absorbs 6.5 by direct transitions. With only the radiative loss of a perfect absorber with that gap, a film's efficiency would be 12.0%.", "Without the coupling, by the same functional and shift, absorption would reach 1 per μm at 3.05 eV, which is 0.20 eV above its band gap of 2.85 eV; the spread between polarisations would be 0.36 eV; the index at 589 nm would be 2.53; the Abbe number would be 11.8; a film's efficiency would be 4.2%.", "The remaining notes are on the crystal's structure and ground state.", "The crystal's relaxation moved far from the starting structure."]}, "run_times": {"this_property": ["r²SCAN single point, 2 runs (11 atoms): 18 s (40 k-points) and 38 s (135 k-points) on 4 vCPUs (Intel Xeon).", "r²SCAN single point with band energies (11 atoms, 40 k-points, bands at 87 k-points): 17 s on 16 vCPUs (Intel Xeon).", "r²SCAN single point with band energies, 2 runs (11 atoms, 40 k-points): 22 s (bands at 11 k-points) and 44 s (bands at 32 k-points) on 4 vCPUs (Intel Xeon).", "HSE06 single point with band energies (11 atoms, 54 k-points, bands at 6 k-points): 80 s on 16 vCPUs (Intel Xeon).", "r²SCAN+SOC single point with band energies (11 atoms, 40 k-points, with a search for the band edges over many further k-points): 17 s on 16 vCPUs (Intel Xeon).", "r²SCAN+SOC single point with independent-particle optics (11 atoms, 54 k-points, 1,458-point k-mesh for the optics, 220 bands): 13 min on 16 vCPUs (Intel Xeon).", "r²SCAN single point with independent-particle optics (11 atoms, 54 k-points, 1,458-point k-mesh for the optics, 110 bands): 3.9 min on 16 vCPUs (Intel Xeon).", "r²SCAN single point with independent-particle optics (11 atoms, 60 k-points, 15-point k-mesh for the optics, 110 bands, k·p interpolation between the k-points): 76 s on 4 vCPUs (Intel Xeon).", "Together these used 5.2 vCPU-hours."]}}